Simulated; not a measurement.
{"formula": "C7H8N4", "space_group": "P2_12_12", "property": "Bader charges", "method": {"name": "r²SCAN+rVV10, with Bader's analysis of the density", "program": "our DFT code", "known_error": "In our tests on over 100 crystals, our DFT code's and VASP's mean charges of an element differed by 0.01 e in the median, and by about 0.3 e at most, in perchlorates, where our DFT code's match a calculation with all the electrons."}, "notes": ["Sites are numbered by element in the order of the structure's list, and are given only where an element's atoms differ by 0.05 e or more.", "A Bader charge is not an oxidation state: in a salt it's usually smaller, and in an alloy it also counts how the atoms share the space.", "Our own script averages the atoms' charges, and gives any maximum of the density on a bond between two like atoms of a non-metal or metalloid to those atoms.", "The remaining notes are on the crystal's structure and ground state.", "In a crystal of molecules, the gap in r²SCAN+rVV10 was typically 35 to 45% narrower than by G₀W₀ in our tests."], "structure": {"cell": {"a": 7.872, "b": 10.453, "c": 4.107}, "sites": [["C", "2a", 0, 0, 0.1257], ["C", "4c", 0.125, 0.1961, 0.8723], ["C", "4c", 0.1644, 0.6164, 0.3879], ["C", "4c", 0.2576, 0.0156, 0.7636], ["H", "4c", 0.0317, 0.2588, 0.9808], ["H", "4c", 0.0664, 0.9299, 0.2754], ["H", "4c", 0.0536, 0.6146, 0.5426], ["H", "4c", 0.2202, 0.4139, 0.2393], ["N", "4c", 0.1227, 0.0681, 0.9283], ["N", "4c", 0.2524, 0.2291, 0.682]], "relaxed_in": "r²SCAN+rVV10", "starting_structure": "a measured one from the Crystallography Open Database"}, "values": {"mean_charges_e": {"C": 0.62, "H": 0.11, "N": -1.3}, "charges_of_unlike_sites_e": {"C1": 0.72, "C2": 1.05, "C3": 0.43, "C4": 0.33, "H1": 0.12, "H2": 0.12, "H3": 0.07, "H4": 0.13, "N1": -1.34, "N2": -1.27}, "mean_basin_volumes_Å3": {"C": 9.6, "H": 5.8, "N": 13.8}}, "ground_state": {"method": "r²SCAN+rVV10", "program": "our DFT code", "energy_above_hull_meV_per_atom": 214, "magnetic_order": "none"}, "notes_on_the_results": {"notes": ["The remaining notes are on the crystal's structure and ground state.", "Its volume ends 9% smaller than in the measured structure from which it began. The calculation leaves out thermal and zero-point expansion."]}, "run_times": {"this_property": ["Our DFT code, r²SCAN+rVV10 single point with Bader charges (38 atoms, 120 k-points): 19 s on 16 vCPUs (AMD EPYC)."]}}